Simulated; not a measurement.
{"formula": "LaNi4Ge2", "space_group": "R-3m", "property": "orbital make-up of the electronic states", "method": {"name": "r²SCAN, with Löwdin's projections of the states", "program": "our DFT code", "known_error": "In our tests on 61 crystals, our DFT code and VASP agreed within 0.05 eV on a centre and 1 point on a share nine times in ten, but another choice of orbitals often changes a share by 10 to 60% of itself, and typically moves a centre by 0.1 eV, or by 0.3 for an early metal's d and 0.7 for a metal's p."}, "notes": ["Our DFT code projects the states on free atoms' orbitals, made orthogonal by Löwdin's method, and our own script averages over energy, so counts and shares are approximate.", "A shell's centre is the mean energy of the middle 80% of its filled states, over all its element's atoms, and its marks are the means around their 10% and 90% points. Its count includes its share of the bonds, so a formally empty shell has one too.", "Energies are from the Fermi level, and states are counted down to −12 eV, or −17 for La 5d, Ge 4s and Ge 4p. A shell may have gaps between its marks, so its centre is a mean and needn't be a level. Weight in a distant band can pull a mark far out, and the centre too.", "Densities of states are of both spins, and are converged to about 5%, except beside narrow peaks and in dips. Those at the Fermi level are averaged over about 0.1 eV, so beside a steep edge they take in its tail.", "The rest of the states lies in shells that aren't named, such as most elements' outer s, or in no orbital, as between the atoms. Most metals' empty p shells aren't projected on, so their neighbours' counts and shares take in part of that weight.", "The d shell of La is wide enough to take in part of the neighbours' states, so its weight in the filled states and at the Fermi level can be too high.", "The f shell of La is empty in the free atom, so its count is mixed in from other states, and its weight in the filled states and at the Fermi level depends much on the projection."], "values": {"filled_shells": {"La 5d": {"electrons_per_atom": 2.2, "centre_eV": -2.38, "lower_mark_eV": -7.6, "upper_mark_eV": -0.3}, "La 4f": {"electrons_per_atom": 0.2, "centre_eV": -1.59, "lower_mark_eV": -4.9, "upper_mark_eV": -0.2}, "Ni 3d": {"electrons_per_atom": 8.9, "centre_eV": -1.88, "lower_mark_eV": -3.6, "upper_mark_eV": -0.6}, "Ge 4s": {"electrons_per_atom": 1.4, "centre_eV": -9.22, "lower_mark_eV": -10.4, "upper_mark_eV": -5.0}, "Ge 4p": {"electrons_per_atom": 3.1, "centre_eV": -3.49, "lower_mark_eV": -5.7, "upper_mark_eV": -1.0}}, "states_at_the_fermi_level_per_eV_per_atom": 0.79, "mean_states_per_eV_per_atom_in_ranges_from_the_fermi_level": {"−1.5 to 0 eV": 1.64, "−0.3 to 0 eV": 0.99, "0 to 0.3 eV": 0.57, "0 to 1.5 eV": 0.54}, "shares_at_the_fermi_level_percent": {"Ni 3d": 62, "Ge 4p": 15, "La 5d": 13, "La 4f": 2, "Ge 4s": 1, "the rest": 7}, "states_at_the_fermi_level_per_eV_per_atom_of_its_element": {"La 5d": 0.73, "La 4f": 0.1, "Ni 3d": 0.85, "Ge 4s": 0.027, "Ge 4p": 0.42}}, "structure": {"cell": {"a": 4.011, "c": 23.214}, "sites": [["La", "3a", 0, 0, 0], ["Ni", "6c", 0, 0, 0.1436], ["Ni", "6c", 0, 0, 0.4457], ["Ge", "6c", 0, 0, 0.2439]], "relaxed_in": "r²SCAN", "starting_structure": "a calculated one from the Alexandria database"}, "ground_state": {"method": "r²SCAN", "program": "our DFT code", "energy_above_hull_meV_per_atom": 47, "magnetic_order": "none"}, "notes_on_the_results": {"notes": ["Within 1.5 eV of the Fermi level the density of states, per eV and atom and averaged over about 0.1 eV, is highest (3.26) at −0.95 eV. It stays above half of that from −1.18 to −0.73 eV. Within 1.5 eV of the Fermi level it is lowest (0.41) at +1.45 eV."]}, "run_times": {"this_property": ["Our DFT code, r²SCAN single point with density of states (7 atoms, 10×10×10 k-mesh, 19×19×19 k-mesh for the density of states): 24 s on 16 vCPUs (AMD EPYC)."]}}